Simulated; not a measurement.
{"formula": "Tl2CaBr4", "space_group": "Pbam", "property": "spin–orbit splittings at the band edges", "method": {"name": "r²SCAN with spin–orbit coupling", "program": "dft", "known_error": "In our tests on 11 semiconductors with no atom heavier than tellurium, r²SCAN's split-off energies were typically 5% under the measured ones (in Carrier and Wei, arXiv:cond-mat/0403409), while its gaps are usually too narrow, and its spin splittings have had only one test against measurement (Sakano et al., arXiv:1205.3005)."}, "notes": ["The bands, and so the gap, were made self-consistent with spin–orbit coupling, with no atom moved.", "The crystal has an inversion, which with time reversal keeps every level twofold, so no band's spins are split.", "The ground state's gap with the coupling is from another run, whose band edges were sought in another way.", "Coordinates of k are in the reciprocal axes of the conventional cell.", "The remaining notes are on the crystal's structure and ground state.", "Without spin–orbit coupling, the gap in r²SCAN+rVV10 of a halide of Tl or Pb is typically about 10% too narrow.", "With spin–orbit coupling a gap in r²SCAN+rVV10 is usually too narrow, so it needn't be nearer the real one than the gap without."], "structure": {"cell": {"a": 8.436, "b": 12.853, "c": 4.384}, "sites": [["Tl", "4g", 0.0841, 0.3235, 0], ["Ca", "2b", 0, 0, 0.5], ["Br", "4g", 0.2108, 0.0603, 0], ["Br", "4h", 0.1342, 0.7966, 0.5]], "relaxed_in": "r²SCAN+rVV10", "starting_structure": "a guess, made by putting other elements into another crystal's structure, and relaxing or resizing it with learned potentials"}, "values": {"r²SCAN_gap_without_the_coupling_eV": 3.31, "r²SCAN_gap_with_the_coupling_eV": 3.05, "valence_top_at": "zone-boundary point k = (0, 0, 0.5)", "conduction_bottom_at": "zone-boundary point k = (0, 0, 0.5)", "valence_spin_splitting_meV": 0, "valence_spin_splitting_coefficient_α_eV_Å": 0, "conduction_spin_splitting_meV": 0, "conduction_spin_splitting_coefficient_α_eV_Å": 0}, "ground_state": {"method": "r²SCAN+rVV10", "program": "dft", "energy_above_hull_meV_per_atom": 14, "magnetic_order": "none"}, "notes_on_the_results": {"notes": ["Without the coupling, neither edge is a threefold level that lies clear of the other bands, so no split-off energy is given."]}, "run_times": {"this_property": ["r²SCAN single point, 2 runs (14 atoms): 9 s (30 k-points) and 17 s (72 k-points) on 4 vCPUs (AMD EPYC).", "r²SCAN single point with band energies (14 atoms, 30 k-points, bands at 54 k-points): 13 s on 16 vCPUs (Intel Xeon).", "r²SCAN single point with band energies (14 atoms, 30 k-points, bands at 19 k-points): 18 s on 4 vCPUs (AMD EPYC).", "r²SCAN+SOC single point with band energies (14 atoms, 30 k-points, with a search for the band edges over many further k-points): 19 s on 16 vCPUs (AMD EPYC).", "Together these used 11 vCPU-minutes."]}}